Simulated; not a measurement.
{"formula": "Ba2SrO3", "space_group": "Immm", "property": "point defect", "of": {"defect": "La on Ba's site"}, "method": {"name": "DD-RSH-CAM supercell at one k-point, with the atoms held where r²SCAN left them after a search in PBEsol, and corrected for its size", "program": "VASP 6.6.1, with our DFT code for the band gap and the permittivities, and pydefect 0.10.1 for the correction", "known_error": "Seventeen donors' levels were 0.19 eV from measured ones on average, but the six deeper than 0.1 eV were 0.4 off and the worst 1.7."}, "notes": ["Charges from +1 to −1 were calculated, in a supercell of 54 atoms whose images lie 11.4 Å apart. There, at one mean-value k-point, away from Γ, VASP relaxed ten defect structures with PBEsol, and then, with r²SCAN, the best at each charge that the defect held. A relaxation stops, often at its first step in the second functional, once it is predicted to gain under 4 meV more in the first or 8 meV in the second, and that gain is counted. One that runs out of steps may have up to 50 meV left. The size correction (after Kumagai and Oba) uses a static permittivity of 35 to 44 by axis.", "Only the nearest neighbours are listed, so longer bonds may be left out.", "The remaining notes are on the crystal's structure and ground state.", "The gap in r²SCAN is typically 20 to 30% too narrow, by our tests."], "caution": "Some of these results are doubtful; see the notes after them.", "values": {"host_band_gap_eV": 4.89, "stable_charges": [1, 0], "further_charges_may_be_stable": true, "transition_levels": [{"charges": "+1/0", "above_valence_band_eV": 4.89, "below_conduction_band_eV": 0.0, "kind": "shallow donor"}]}, "structure": {"cell": {"a": 3.813, "b": 5.417, "c": 11.556}, "sites": [["Ba", "4i", 0, 0, 0.3346], ["Sr", "2a", 0, 0, 0], ["O", "2d", 0.5, 0, 0.5], ["O", "4j", 0.5, 0, 0.154]], "relaxed_in": "r²SCAN", "starting_structure": "a calculated one from the Alexandria database"}, "ground_state": {"method": "r²SCAN", "program": "our DFT code", "energy_above_hull_meV_per_atom": 21, "magnetic_order": "none"}, "notes_on_the_results": {"notes": ["VASP then ran DD-RSH-CAM on two of the defect's structures and on the perfect cell, with the atoms held. Those are the states that were stable in r²SCAN or might become so, with any other spin that lay lowest in PBEsol but that neither of the two could hold, and the hybrid hasn't tested any other charge. The valence-band top is the perfect cell's highest level, moved by r²SCAN's step from its k-point to the true top, and the gap of 4.9 eV is DD-RSH-CAM's by our DFT code. DD-RSH-CAM's share of exact exchange falls from 100% at short range to 26% at long range, which is the inverse of the crystal's electronic permittivity, and is half way between at 0.4 Å.", "As the Fermi level rises through the gap, the defect's charge goes from +1 to 0. (+1/0) is shallow: no deeper state of its electron was found, and a hydrogen-like model with a calculated band mass of 0.49 free-electron masses binds it by under 0.01 eV. No negative state was found to be stable in the gap.", "Counting from the valence-band top, the study from r²SCAN's energies, in HSE06's gap of 3.5 eV, has (+1/0) shallow, under 0.01 eV from the conduction-band bottom by a hydrogen-like model.", "At a charge of +1, it has 6 O at 2.50 Å, where Ba had 6 O at 2.70 to 2.83 Å.", "In DD-RSH-CAM some of the charge is in a band at a charge of 0, so that state is left out.", "Where La has a partly filled d or f shell, its levels are less sure, since its structures and spins come from semilocal functionals, and a hybrid too can misplace such a shell. At a charge of −1 the extra electrons spread widely from each of the search's usual starting structures that settled in PBEsol, whose conduction band lies too low. So four distorted starting structures were relaxed again at a k-point where that band lies 0.24 eV higher. None gave a settled structure with those electrons localised in the gap. A DX centre isn't ruled out.", "These further numbers aren't settled. A state at a charge of 0 isn't counted, since some of the charge is in a band. If it is counted, then by DD-RSH-CAM's own states, at +1 and 0, (+1/0) lies 0.11 eV below the conduction-band bottom. The energy of so spread an electron depends on the cell. At its one k-point, the perfect crystal's lowest empty level lies 0.45 eV above the conduction-band bottom, and the electron gains up to 0.46 eV by exchange with itself.", "A shallow level's depth isn't the hybrid's own, since the model takes its mass and permittivity from the study in r²SCAN. In our tests on nine oxides of Zn, Cd or main-group metals, DD-RSH-CAM's gap was always wider than the measured one, by 0.7 eV on average. So this gap may be too wide, and levels may lie nearer one edge or both than is given.", "Another form of this crystal is 2 meV per atom lower, so this one may be unstable to a distortion that this supercell can't hold."]}, "run_times": {"this_property": ["Our DFT code, r²SCAN DFPT permittivity and Born charges with their ground state (6 atoms, 128 k-points, further k-points of its own for the field's response): 19 s on 4 vCPUs (AMD EPYC).", "Our DFT code, RPA@r²SCAN dielectric matrix at one q-point with its ground state (6 atoms, 9 k-points, 1,071 empty bands, 150 eV screening cutoff): 14 s on 16 vCPUs (AMD EPYC).", "Our DFT code, DD-RSH-CAM single point (6 atoms, 72 k-points): 23 s on 16 vCPUs (AMD EPYC).", "Our DFT code, r²SCAN single point (6 atoms, 72 k-points): 7 s on 4 vCPUs (AMD EPYC).", "Our DFT code, HSE06 single point (6 atoms, 72 k-points): 13 s on 16 vCPUs (AMD EPYC).", "Our DFT code, r²SCAN single point with band energies (6 atoms, 144 k-points, bands at 4 k-points): 7 s on 4 vCPUs (AMD EPYC).", "Our DFT code, r²SCAN DFPT Γ-point phonons, permittivity and Born charges with their ground state (6 atoms, 128 k-points, further k-points of its own for the field's response): 13 s on 16 vCPUs (AMD EPYC).", "pydefect, finite-size charge corrections, 10 runs: 2 s each on 4 vCPUs (AMD EPYC), summing to 20 s.", "Its runs, timed or not, include those on the perfect crystal, and the semilocal search for the defect's structures."]}}